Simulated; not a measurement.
{"material": "amorphous SiO₂/largely crystalline HfO₂ with an oxide layer of 50% In and 50% Li", "family": "dipole layers between amorphous silica and largely crystalline hafnia", "design": {"dopant": "Li", "codopant": "In", "share": 50}, "added_cations_1e14_per_cm2": {"In": 3.63, "Li": 3.63}, "method": "Learned potentials made this structure. NEP89 quenched the two films, and PET-MAD relaxed them, and then, with every mass set to 25 u, melted the middle of the stack at 5000 K, held it at 3200 K for 4.5 ps, cooled it to 1400 K in 9 ps and then to 100 K, and relaxed it. r²SCAN at 500 eV (PAW, Γ point, dipole correction) then relaxed it for up to 12 steps, towards 0.12 eV/Å. Atoms tagged 0 stayed where the potentials put them, and those tagged 2 moved as one body. The undoped stacks' and crystalline oxides' values were calculated beforehand in the DFT code, with the same PAW files. A threshold shift is the vacuum step of a blank, which is the same stack with a layer of HfO₂, less this stack's.", "check_against_measurements": "This method missed its check: for six elements, differences between mean shifts were 0.32 V off, where 0.25 was allowed and predicting no change gives 0.44. That supports a large change's direction, and not its size. The other quantities are unchecked. No measured shift was compared for In. No measured shift was compared for Li.", "limits": "There is no silicon channel, gate metal or fixed charge, and the layer was put at the interface by hand. The potentials have no explicit long-range electrostatics. PET-MAD's energies favour large dipoles more than r²SCAN's do, so it probably exaggerates differences between layers. The slab's free faces can set its gap. The melt's height is fixed by an assumed volume for each oxide, which the added thickness mostly repeats.", "note": "This is one small glass. Its step scatters from glass to glass by 0.6 to 1.2 V, depending on the layer, so only the mean of many is a prediction. A state's shares are as the DFT code divides it among the atoms, and another division would give other shares.", "zero_of_the_shifts": "The blank only adds HfO₂ to HfO₂, which should shift nothing, yet its vacuum step lies 0.26 ± 0.05 V from that of the stack with no layer, for an unknown cause. So the zero of these shifts is unsure by about that much, and those from the blank were mostly more negative than the measured ones.", "threshold_shift_of_all_cells_V": {"mean": -0.662, "standard_error": 0.074, "cells": 127, "mean_from_the_stack_with_no_layer": -0.394}, "r2SCAN": {"vacuum_step_hafnia_less_silica_eV": -1.166, "slab_gap_eV": 3.304, "highest_filled_state_shares": {"Si": 0.02, "O": 0.93, "Hf": 0.02, "Li": 0.01, "In": 0.01}, "lowest_empty_state_shares": {"Si": 0.05, "O": 0.55, "Hf": 0.05, "Li": 0.01, "In": 0.33}, "threshold_shift_V": -0.617, "largest_force_left_eV_per_angstrom": 0.114, "dopants": {"In": {"effective_coordination_number": 4.13, "oxygen_bond_angstrom": 2.101, "share_of_its_oxygens_on_Si": 0.4, "share_of_its_oxygens_on_Hf": 0.6}, "Li": {"effective_coordination_number": 3.11, "oxygen_bond_angstrom": 1.943, "share_of_its_oxygens_on_Si": 0.5, "share_of_its_oxygens_on_Hf": 0.67}}, "Si_O_Si_bridges": 43, "oxygens_on_one_Si": 10, "O_O_bonds": 0}, "structure_from_the_learned_potentials": {"cell_angstrom": [10.5, 10.5, 28.0], "elements": "Si Si Si O O Si O Si O O O O O Si O Si O Si O O O Si O O Si O O O O O Si Si Si O Si Si O Si O O O O Si O Si O O O O O Si Si O O O Si Si O O O Si O O Si O O O O O O O O O O Hf O Hf Hf Hf O O Hf O O O O O O Hf Hf O Hf Hf O O Hf Hf O O Hf Hf Hf O O O Hf O Hf O Hf Hf O O O O O Hf O O Hf O O O O O O O O O O Hf O O O O O Hf O O Hf O O O Hf O Li In O O O O Li O O Li Li In In In O", "tags": "0111111110000101010111011111001000110011111001111100000000010000100101112111222211211221122121221212212121112212111211221111212112112221212222211111111111111111", "positions_angstrom": [[6.223, 4.49, 6.428], [6.236, 4.249, 9.53], [8.571, 2.458, 10.352], [3.385, 2.666, 12.086], [8.249, 4.782, 12.396], [1.332, 5.734, 10.408], [1.069, 4.982, 9.011], [9.626, 5.561, 12.548], [9.737, 0.855, 17.23], [4.187, 0.811, 5.778], [7.568, 8.087, 5.879], [6.368, 3.982, 7.956], [7.666, 4.291, 5.68], [4.583, 6.645, 12.17], [9.73, 7.758, 7.36], [5.682, 0.655, 11.546], [4.166, 2.169, 7.972], [9.276, 0.888, 13.095], [9.373, 4.705, 7.615], [9.011, 1.751, 11.74], [6.046, 1.859, 12.521], [4.943, 8.952, 13.748], [4.89, 8.663, 6.233], [5.489, 7.44, 13.32], [8.927, 8.415, 11.871], [5.097, 7.288, 10.734], [6.875, 5.711, 9.776], [6.95, 0.069, 10.675], [3.679, 10.112, 8.071], [10.27, 10.38, 7.088], [7.494, 0.168, 9.13], [9.988, 9.17, 8.102], [6.169, 7.696, 6.688], [6.127, 0.39, 8.253], [6.526, 7.275, 9.896], [3.83, 3.977, 11.373], [9.416, 6.224, 5.331], [9.2, 7.764, 5.826], [9.776, 3.444, 10.008], [2.404, 4.836, 11.253], [5.698, 9.356, 15.072], [10.209, 8.598, 10.937], [1.239, 8.731, 10.295], [8.571, 9.499, 8.779], [10.389, 3.931, 8.627], [7.658, 7.933, 10.942], [8.456, 1.468, 9.088], [7.136, 3.208, 10.412], [1.884, 7.231, 10.231], [8.814, 9.801, 12.798], [9.216, 4.729, 5.984], [3.746, 9.859, 6.451], [6.428, 7.874, 8.312], [5.076, 3.48, 5.823], [2.205, 9.547, 5.911], [0.645, 10.102, 5.755], [0.906, 2.618, 6.085], [0.977, 9.071, 8.722], [0.717, 1.18, 5.283], [4.691, 4.032, 9.98], [3.995, 2.358, 6.352], [5.842, 6.102, 6.39], [2.51, 2.918, 5.96], [4.596, 0.791, 8.734], [4.542, 0.894, 10.354], [0.59, 2.769, 7.705], [10.373, 3.712, 5.409], [2.057, 9.728, 11.2], [10.183, 8.895, 5.06], [4.843, 5.014, 12.283], [5.11, 9.94, 12.476], [3.075, 6.843, 12.673], [9.738, 4.661, 21.118], [7.174, 4.423, 15.115], [7.834, 4.563, 17.017], [2.546, 8.996, 17.608], [0.989, 0.526, 21.411], [6.238, 8.434, 22.508], [2.734, 3.188, 22.51], [6.238, 9.908, 21.119], [4.051, 5.366, 15.049], [9.696, 2.306, 18.733], [6.237, 1.936, 20.925], [4.799, 8.479, 18.862], [0.826, 9.103, 15.667], [4.486, 1.891, 22.883], [0.987, 1.896, 22.883], [4.44, 1.299, 19.132], [6.216, 7.118, 18.826], [9.737, 3.19, 22.51], [2.739, 9.911, 21.125], [9.627, 7.03, 18.779], [6.234, 3.187, 22.51], [6.787, 0.659, 17.143], [0.988, 7.144, 22.884], [9.74, 8.439, 22.512], [6.298, 1.953, 18.655], [2.738, 1.938, 20.925], [0.15, 1.143, 13.86], [4.487, 0.524, 21.41], [4.485, 5.773, 21.404], [0.983, 10.242, 17.426], [6.24, 7.185, 20.921], [7.798, 8.348, 18.844], [7.983, 1.892, 22.882], [4.436, 4.945, 16.96], [3.148, 3.841, 17.926], [3.097, 7.506, 18.906], [7.988, 7.142, 22.877], [0.987, 5.778, 21.408], [8.343, 9.912, 17.807], [0.983, 4.338, 22.937], [6.211, 6.108, 17.054], [1.044, 0.657, 19.285], [9.21, 6.316, 16.858], [4.486, 4.333, 22.931], [2.535, 8.033, 15.768], [1.012, 6.352, 19.16], [9.743, 1.941, 20.927], [2.738, 8.437, 22.51], [3.388, 8.941, 14.212], [8.43, 9.141, 15.892], [7.953, 3.278, 18.728], [0.848, 3.304, 19.03], [7.986, 4.334, 22.933], [7.989, 5.848, 19.234], [9.74, 9.911, 21.124], [5.883, 3.482, 17.379], [9.564, 3.418, 16.779], [6.236, 4.658, 21.118], [2.557, 2.173, 18.754], [3.112, 6.585, 17.124], [4.489, 7.14, 22.877], [2.736, 7.188, 20.923], [9.748, 7.19, 20.924], [0.185, 4.911, 13.535], [7.986, 5.773, 21.406], [8.046, 0.773, 19.326], [2.734, 4.661, 21.122], [7.987, 0.523, 21.41], [4.49, 9.581, 22.935], [7.986, 9.583, 22.936], [0.99, 9.587, 22.94], [2.214, 5.178, 13.967], [10.155, 8.864, 18.189], [2.732, 0.985, 11.536], [7.155, 0.154, 15.169], [8.154, 1.554, 14.139], [1.301, 6.701, 14.97], [1.965, 3.693, 15.127], [10.39, 5.85, 11.151], [5.93, 5.978, 14.753], [9.242, 7.22, 13.063], [4.491, 5.921, 19.246], [2.411, 8.612, 12.627], [1.478, 4.797, 18.106], [7.151, 3.368, 13.355], [9.801, 7.635, 15.302], [0.45, 2.447, 15.498], [1.893, 1.449, 16.914]]}, "structure_after_r2SCAN": {"cell_angstrom": [10.5, 10.5, 28.0], "elements": "Si Si Si O O Si O Si O O O O O Si O Si O Si O O O Si O O Si O O O O O Si Si Si O Si Si O Si O O O O Si O Si O O O O O Si Si O O O Si Si O O O Si O O Si O O O O O O O O O O Hf O Hf Hf Hf O O Hf O O O O O O Hf Hf O Hf Hf O O Hf Hf O O Hf Hf Hf O O O Hf O Hf O Hf Hf O O O O O Hf O O Hf O O O O O O O O O O Hf O O O O O Hf O O Hf O O O Hf O Li In O O O O Li O O Li Li In In In O", "tags": "0111111110000101010111011111001000110011111001111100000000010000100101112111222211211221122121221212212121112212111211221111212112112221212222211111111111111111", "positions_angstrom": [[6.223, 4.49, 6.428], [6.193, 4.266, 9.518], [8.502, 2.475, 10.294], [3.488, 2.656, 12.034], [8.162, 4.8, 12.26], [1.315, 5.733, 10.4], [1.1, 4.932, 9.025], [9.55, 5.543, 12.464], [9.652, 0.894, 16.974], [4.187, 0.811, 5.778], [7.568, 8.087, 5.879], [6.368, 3.982, 7.956], [7.666, 4.291, 5.68], [4.581, 6.668, 12.12], [9.73, 7.758, 7.36], [5.676, 0.58, 11.538], [4.166, 2.169, 7.972], [9.355, 0.914, 12.988], [9.373, 4.705, 7.615], [8.982, 1.748, 11.642], [6.125, 1.615, 12.702], [4.916, 8.928, 13.691], [4.89, 8.663, 6.233], [5.489, 7.425, 13.283], [8.925, 8.432, 11.815], [5.108, 7.291, 10.685], [6.885, 5.699, 9.768], [6.96, 0.059, 10.659], [3.679, 10.112, 8.071], [10.27, 10.38, 7.088], [7.492, 0.169, 9.114], [9.988, 9.17, 8.102], [6.169, 7.696, 6.688], [6.127, 0.39, 8.253], [6.536, 7.267, 9.873], [3.821, 4.003, 11.338], [9.416, 6.224, 5.331], [9.2, 7.764, 5.826], [9.68, 3.5, 9.976], [2.332, 4.806, 11.317], [5.687, 9.431, 14.961], [10.238, 8.594, 10.927], [1.26, 8.717, 10.277], [8.571, 9.499, 8.779], [10.389, 3.931, 8.627], [7.668, 7.948, 10.882], [8.411, 1.498, 9.022], [7.023, 3.161, 10.416], [1.887, 7.209, 10.173], [8.826, 9.835, 12.719], [9.216, 4.729, 5.984], [3.746, 9.859, 6.451], [6.428, 7.874, 8.312], [5.076, 3.48, 5.823], [2.205, 9.547, 5.911], [0.645, 10.102, 5.755], [0.906, 2.618, 6.085], [0.977, 9.071, 8.722], [0.717, 1.18, 5.283], [4.623, 4.119, 9.914], [3.995, 2.358, 6.352], [5.842, 6.102, 6.39], [2.51, 2.918, 5.96], [4.596, 0.791, 8.734], [4.57, 0.92, 10.348], [0.59, 2.769, 7.705], [10.373, 3.712, 5.409], [2.088, 9.73, 11.152], [10.183, 8.895, 5.06], [4.816, 5.033, 12.232], [5.024, 9.834, 12.35], [3.064, 6.901, 12.55], [9.618, 4.667, 20.878], [7.079, 4.445, 14.983], [7.748, 4.606, 16.891], [2.41, 8.98, 17.388], [0.869, 0.532, 21.171], [6.118, 8.441, 22.268], [2.614, 3.194, 22.27], [6.118, 9.914, 20.879], [3.898, 5.544, 14.919], [9.611, 2.311, 18.512], [6.117, 1.942, 20.686], [4.662, 8.506, 18.62], [0.75, 9.101, 15.424], [4.366, 1.897, 22.643], [0.867, 1.902, 22.643], [4.344, 1.286, 18.908], [6.101, 7.187, 18.587], [9.617, 3.196, 22.271], [2.619, 9.917, 20.885], [9.508, 7.087, 18.548], [6.114, 3.193, 22.27], [6.72, 0.788, 16.858], [0.868, 7.15, 22.644], [9.62, 8.445, 22.272], [6.197, 1.982, 18.425], [2.618, 1.945, 20.685], [0.29, 1.178, 13.624], [4.367, 0.53, 21.17], [4.365, 5.779, 21.164], [0.885, 10.258, 17.152], [6.12, 7.191, 20.681], [7.678, 8.402, 18.575], [7.863, 1.898, 22.642], [4.309, 4.997, 16.821], [3.06, 3.824, 17.738], [2.959, 7.528, 18.698], [7.868, 7.148, 22.637], [0.867, 5.784, 21.168], [8.224, 9.962, 17.511], [0.863, 4.344, 22.697], [6.084, 6.183, 16.816], [0.931, 0.645, 19.04], [9.098, 6.362, 16.648], [4.366, 4.339, 22.692], [2.415, 7.945, 15.592], [0.869, 6.364, 18.957], [9.623, 1.947, 20.687], [2.618, 8.443, 22.27], [3.372, 8.926, 14.165], [8.332, 9.244, 15.608], [7.868, 3.29, 18.543], [0.764, 3.295, 18.818], [7.866, 4.34, 22.693], [7.864, 5.874, 18.975], [9.62, 9.917, 20.884], [5.784, 3.567, 17.238], [9.493, 3.478, 16.604], [6.116, 4.664, 20.878], [2.463, 2.154, 18.524], [2.839, 6.511, 16.996], [4.369, 7.146, 22.637], [2.616, 7.194, 20.684], [9.628, 7.196, 20.684], [0.067, 4.797, 13.428], [7.866, 5.779, 21.166], [7.932, 0.778, 19.081], [2.614, 4.667, 20.882], [7.867, 0.529, 21.17], [4.37, 9.587, 22.695], [7.866, 9.589, 22.696], [0.87, 9.593, 22.7], [2.127, 5.178, 13.786], [10.03, 8.9, 17.92], [2.675, 1.003, 11.605], [7.054, 0.317, 14.854], [8.361, 1.666, 14.101], [1.156, 6.706, 14.71], [1.961, 3.687, 14.941], [10.367, 5.875, 11.102], [5.9, 6.04, 14.733], [9.179, 7.205, 12.97], [4.383, 5.946, 18.994], [2.41, 8.662, 12.595], [1.387, 4.809, 17.899], [7.158, 3.356, 13.269], [9.679, 7.699, 15.118], [0.376, 2.508, 15.306], [1.82, 1.456, 16.679]]}, "run_times": ["melt and quench of 2 cells with the learned potential PET-MAD, 64 runs (160 atoms): 4,083 to 8,524 s each on 4 vCPUs (AMD EPYC).", "r²SCAN relaxation, 127 runs (160 atoms): 105 to 904 s each on 16 vCPUs (AMD EPYC, Intel Xeon).", "HSE06 single point, 4 runs (160 atoms): 442 to 1,433 s each on 16 vCPUs (AMD EPYC, Intel Xeon)."]}